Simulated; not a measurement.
{"formula": "CsLi2(NH2)3", "space_group": "Cmcm", "property": "Seebeck coefficient against doping and temperature", "of": {"carriers": "holes"}, "method": {"name": "Boltzmann equation at a constant relaxation time, on r²SCAN's bands with spin–orbit coupling and without rVV10", "program": "The DFT code and BoltzTraP2 26.3.1", "known_error": "In our only tests with gaps over 1 eV in r²SCAN, on three oxides and TiCoSb, whose gaps reach 2.2 eV, it fell short of all 14 measured coefficients, typically by a third."}, "notes": ["BoltzTraP2 interpolated the bands from 120 k-points that symmetry leaves distinct, and misses further points near the edges by about 1 meV.", "Each mass is that of one parabolic band with as many holes and the same conductivity or Seebeck coefficient.", "The values without an axis are for grains of all orientations side by side.", "While one sign of carrier conducts, the coefficient depends on how the relaxation time changes with energy, and not on its length. The second set of values has scattering in proportion to the density of states, which in doped crystals missed measurements by more, nearly always falling short, and sometimes had the wrong sign.", "The highest power factor is sought among the dopings of 10¹⁷ to 10²¹ per cm³ that give the coefficient the carriers' own sign, and leave the Fermi level within 0.5 eV of the gap.", "Doping only moves the Fermi level in the static crystal's bands, which is crude at 10²¹ per cm³. Phonon drag and polarons are left out, and whether the crystal can be so doped or so heated isn't calculated.", "The remaining notes are on the crystal's structure and ground state.", "The gap in r²SCAN+rVV10 is typically 20 to 30% too narrow, by our tests."], "caution": "The crystal's structure or ground state is in some doubt; see the notes after the results.", "values": {"net_doping_per_cm3": [1e+18, 1e+19, 1e+20, 1e+21], "seebeck_coefficient_microvolt_per_K": {"300 K": [595, 398, 208, 63], "600 K": [685, 487, 291, 115], "900 K": [735, 537, 340, 154]}, "seebeck_coefficient_with_scattering_by_density_of_states_microvolt_per_K": {"300 K": [532, 335, 149, 28], "600 K": [629, 431, 237, 80], "900 K": [686, 488, 292, 115]}, "seebeck_coefficient_by_axis_microvolt_per_K": {"a": {"300 K": [585, 387, 194, -12], "600 K": [646, 447, 249, 62], "900 K": [708, 509, 313, 148]}, "b": {"300 K": [583, 385, 191, -11], "600 K": [645, 447, 249, 65], "900 K": [711, 512, 317, 155]}, "c": {"300 K": [598, 400, 212, 74], "600 K": [693, 494, 299, 121], "900 K": [739, 541, 343, 154]}}, "conductivity_over_relaxation_time_1e18_per_ohm_m_s": {"300 K": [0.017, 0.17, 1.6, 11], "600 K": [0.013, 0.13, 1.2, 9.5], "900 K": [0.01, 0.1, 0.99, 8.4]}, "conductivity_over_relaxation_time_by_axis_1e18_per_ohm_m_s": {"a": {"300 K": [0.005, 0.05, 0.47, 2.1], "600 K": [0.003, 0.029, 0.28, 1.5], "900 K": [0.002, 0.02, 0.19, 1.3]}, "b": {"300 K": [0.0056, 0.056, 0.52, 2.3], "600 K": [0.0033, 0.033, 0.31, 1.6], "900 K": [0.0022, 0.022, 0.21, 1.5]}, "c": {"300 K": [0.042, 0.41, 4.0, 29], "600 K": [0.032, 0.32, 3.1, 25], "900 K": [0.026, 0.26, 2.6, 22]}}, "fermi_level_below_the_valence_band_top_eV": {"300 K": [-0.12, -0.06, 0.01, 0.12], "600 K": [-0.3, -0.18, -0.05, 0.1], "900 K": [-0.5, -0.32, -0.14, 0.07]}, "conductivity_mass_in_electron_masses": {"300 K": [1.6, 1.6, 1.7, 2.5], "600 K": [2.2, 2.2, 2.3, 3.0], "900 K": [2.8, 2.8, 2.8, 3.4]}, "seebeck_mass_in_electron_masses": {"300 K": [2.2, 2.2, 2.2, 2.1], "600 K": [2.2, 2.2, 2.2, 2.1], "900 K": [2.2, 2.2, 2.2, 2.1]}, "highest_power_factor_over_relaxation_time_1e10_W_per_m_K2_s": {"300 K": 7.7, "600 K": 15, "900 K": 20}, "doping_at_that_power_factor_per_cm3": {"300 K": 2e+20, "600 K": 4e+20, "900 K": 7e+20}, "seebeck_coefficient_at_that_power_factor_microvolt_per_K": {"300 K": 157, "600 K": 172, "900 K": 177}, "gap_of_these_bands_eV": 2.86}, "structure": {"cell": {"a": 8.626, "b": 10.992, "c": 5.362}, "sites": [["Cs", "4c", 0, 0.2052, 0.25], ["Li", "8e", 0.3561, 0, 0], ["N", "4c", 0, 0.5966, 0.25], ["N", "8g", 0.2268, 0.9027, 0.25], ["H", "8g", 0.0913, 0.6559, 0.25], ["H", "8g", 0.1181, 0.9397, 0.25], ["H", "8g", 0.2026, 0.812, 0.25]], "relaxed_in": "r²SCAN+rVV10", "starting_structure": "a measured one from the Crystallography Open Database"}, "ground_state": {"method": "r²SCAN+rVV10", "program": "dft", "energy_above_hull_meV_per_atom": 0, "magnetic_order": "none"}, "notes_on_the_results": {"notes": ["The bands have a gap of 2.86 eV, against a gap of 2.86 eV without spin–orbit coupling.", "Within 0.3 eV of their top, the valence bands have maxima at Γ (one valley) and at the zone-boundary point k = (0, 1, 0) (one valley, 0.28 eV lower). Here k is in the reciprocal axes of the conventional cell. Valleys with a barrier of under 15 meV between them count as one.", "The remaining notes are on the crystal's structure and ground state.", "Learned potentials relaxed some other structures of this formula and put them higher, and DFT didn't calculate them, so one may still be lower."]}, "run_times": {"this_property": ["r²SCAN single point (24 atoms, 48 k-points): 7 s on 4 vCPUs (AMD EPYC).", "r²SCAN single point (24 atoms, 180 k-points): 6 s on 16 vCPUs (AMD EPYC).", "r²SCAN single point with band energies (24 atoms, 48 k-points, bands at 67 k-points): 7 s on 16 vCPUs (AMD EPYC).", "r²SCAN single point with band energies (24 atoms, 48 k-points, bands at 4 k-points): 7 s on 4 vCPUs (AMD EPYC).", "r²SCAN+SOC single point with band energies, 3 runs (24 atoms, 48 k-points): from 12 s (bands at 31 k-points) to 20 s (bands at 74 k-points) on 16 vCPUs (AMD EPYC), summing to 46 s.", "BoltzTraP2, band interpolation and Boltzmann transport (24 atoms, 8 bands, 120 irreducible k-points): 5 s on 4 vCPUs (AMD EPYC).", "BoltzTraP2, band interpolation and search for valleys (24 atoms, 8 bands, 120 irreducible k-points): 3 s on 4 vCPUs (AMD EPYC).", "Together these used 17 vCPU-minutes."]}}